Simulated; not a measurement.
{"formula": "Mg6IrPd5", "space_group": "Cmmm", "property": "relaxed structure and formation energy", "method": {"name": "r²SCAN", "program": "dft", "known_error": "On alloys and other crystals with few anions or none in our tests, it missed measured formation enthalpies by 0.05 eV per atom and volumes by 1.5% on average. Its competing phases and elements may have used any of our builds. Put on one zero, their energies agreed within 0.13 meV per atom in nine of ten, but about one magnetic run in fifty ended in another state."}, "notes": ["A learned potential took the relaxation's first steps, and DFT finished it. No distortion of lower symmetry was looked for, except any that an order of spins or orbitals brings, so the crystal may be unstable against one.", "The values with spin–orbit coupling rest on a further run, with no atom moved. All the others leave it out.", "The hull is built from a list of measured and predicted phases of these elements, in the same method. Most of those were relaxed by a learned potential and then loosely by DFT, which in a few left the potential's cell as it was.", "In our tests the cohesive energies of 22 transition metals missed by 0.4 eV per atom on average, and a compound carries its elements' errors in proportion.", "The states at the Fermi level are averaged over about 0.1 eV.", "A label such as Mg1 counts that element's sites, in the structure's order.", "The formation energy is relative to hcp Mg, fcc Ir and fcc Pd (ferromagnetic in r²SCAN, unlike the real metal; the moments lower that metal by about 10 meV per Pd atom).", "Our list of phases has no other structure of this formula, so none was compared."], "values": {"formation_energy_eV_per_atom": -0.671, "energy_above_hull_meV_per_atom": 0, "cohesive_energy_eV_per_atom": 3.83, "band_gap_eV": 0.0, "states_at_fermi_level_per_eV_per_atom": 0.3, "unenhanced_sommerfeld_coefficient_mJ_per_K2_per_mol_of_atoms": 0.7, "density_g_per_cm3": 7.79, "volume_Å3_per_atom": 15.45, "magnetic_order": "none", "formation_energy_with_spin_orbit_eV_per_atom": -0.663, "band_gap_with_spin_orbit_eV": 0.0, "states_at_fermi_level_with_spin_orbit_per_eV_per_atom": 0.3, "dimensions_of_bonding": 3, "is_polar": false, "nearest_neighbours_Å": {"Mg–Ir": 2.68, "Mg–Pd": 2.7}, "neighbours": {"Mg1": "2 Ir at 2.70 Å, 6 Pd (2 at 2.71, 2 at 2.74 and 2 at 2.76 Å) and 6 Mg (1 at 3.08, 4 at 3.12 and 1 at 3.20 Å)", "Mg2": "1 Ir at 2.68 Å, 7 Pd at 2.70 to 2.73 Å and 6 Mg at 3.10 to 3.18 Å", "Ir": "8 Mg (4 at 2.68 and 4 at 2.70 Å) and 6 Pd (2 at 3.14 and 4 at 3.15 Å)", "Pd1": "8 Mg (4 at 2.70 and 4 at 2.74 Å), 2 Ir at 3.14 Å and 4 Pd at 3.16 Å", "Pd2": "8 Mg (6 at 2.71 and 2 at 2.72 Å), 4 Pd (2 at 3.12 and 2 at 3.14 Å) and 2 Ir at 3.15 Å", "Pd3": "8 Mg (6 at 2.73 and 2 at 2.76 Å) and 6 Pd (2 at 3.10, 2 at 3.14 and 2 at 3.16 Å)"}, "lowest_mixture_of_other_formulas": [{"formula": "Mg4IrPd3", "space_group": "P4/mmm", "share_of_atoms": 0.667, "formation_energy_eV_per_atom": -0.645, "structure_is_by_analogy": true}, {"formula": "MgPd", "space_group": "Pm-3m", "share_of_atoms": 0.333, "formation_energy_eV_per_atom": -0.717, "structure_is_from": "the Materials Project"}], "energy_above_that_mixture_meV_per_atom": -3}, "structure": {"cell": {"a": 4.439, "b": 13.31, "c": 6.275}, "sites": [["Mg", "4k", 0, 0, 0.2454], ["Mg", "8n", 0, 0.3355, 0.2472], ["Ir", "2b", 0.5, 0, 0], ["Pd", "2c", 0.5, 0, 0.5], ["Pd", "4i", 0, 0.1675, 0], ["Pd", "4j", 0, 0.1689, 0.5]], "relaxed_in": "r²SCAN", "before_relaxation": {"source": "a calculated one from the Alexandria database", "space_group": "Cmmm", "cell": {"a": 4.436, "b": 13.262, "c": 6.484}, "sites": [["Mg", "4k", 0, 0, 0.2452], ["Mg", "8n", 0, 0.335, 0.2468], ["Ir", "2b", 0.5, 0, 0], ["Pd", "2c", 0.5, 0, 0.5], ["Pd", "4i", 0, 0.1671, 0], ["Pd", "4j", 0, 0.1687, 0.5]]}}, "notes_on_the_results": {"notes": ["The relaxed crystal is itself among the listed phases, one from Alexandria.", "No lower state came from starting with parallel spins."]}, "run_times": {"relaxation_and_ground_state": ["The learned potential PET-MAD, first guess at the structure, which DFT may not use (12 atoms): 12 s on 4 vCPUs (AMD EPYC).", "r²SCAN single point, 5 runs (12 atoms): from 11 s (200 k-points, light settings) to 22 s (480 k-points) on 4 vCPUs (AMD EPYC), summing to 88 s.", "r²SCAN relaxation, 2 runs (12 atoms): 14 s (192 k-points, 5 steps) and 16 s (480 k-points, 4 steps) on 16 vCPUs (AMD EPYC).", "r²SCAN single point with band energies (12 atoms, 270 k-points, bands at 214 k-points): 12 s on 16 vCPUs (AMD EPYC).", "r²SCAN single point with density of states (12 atoms, 135 k-points, 1,080-point k-mesh for the density of states): 10 s on 16 vCPUs (AMD EPYC).", "r²SCAN+SOC single point with density of states (12 atoms, 135 k-points, 1,080-point k-mesh for the density of states): 47 s on 16 vCPUs (AMD EPYC).", "Together these used 33 vCPU-minutes."]}}